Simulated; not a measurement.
{"formula": "BaZn2Si2O7", "space_group": "Cmcm", "property": "point defect", "of": {"defect": "Si vacancy"}, "method": {"name": "HSE06 supercell at one k-point, with the atoms held where r²SCAN left them after a search in PBEsol, and corrected for its size", "program": "VASP 6.6.1, with our DFT code for the band gap and the permittivities, and pydefect 0.10.1 for the correction", "known_error": "This sort of defect wasn't checked systematically, but donors' levels deeper than 0.1 eV were 0.3 eV from measured ones on average, and anion vacancies' 0.5 eV."}, "notes": ["Charges from +2 to −4 were calculated, in a supercell of 72 atoms whose images lie 10.1 Å apart. There, at one mean-value k-point, away from Γ, VASP relaxed 54 defect structures with PBEsol, and then, with r²SCAN, the best at each charge that the defect held. A relaxation stops, often at its first step in the second functional, once it is predicted to gain under 4 meV more in the first or 8 meV in the second, and that gain is counted. One that runs out of steps may have up to 50 meV left. The size correction (after Kumagai and Oba) uses a static permittivity of 8.1 to 10.4 by axis.", "Only the nearest neighbours are listed, so longer bonds may be left out.", "The remaining notes are on the crystal's structure and ground state.", "The gap in r²SCAN is typically 20 to 30% too narrow, by our tests."], "caution": "Some of these results are doubtful; see the notes after them.", "values": {"host_band_gap_eV": 5.27, "stable_charges": [2, 1, 0, -2, -4], "transition_levels": [{"charges": "+2/+1", "above_valence_band_eV": 1.12, "below_conduction_band_eV": 4.15}, {"charges": "+1/0", "above_valence_band_eV": 1.7, "below_conduction_band_eV": 3.57}, {"charges": "0/-2", "above_valence_band_eV": 2.87, "below_conduction_band_eV": 2.4}, {"charges": "-2/-4", "above_valence_band_eV": 3.86, "below_conduction_band_eV": 1.41}]}, "structure": {"cell": {"a": 12.96, "b": 7.838, "c": 6.625}, "sites": [["Ba", "4c", 0, 0.2335, 0.25], ["Zn", "8e", 0.2747, 0, 0], ["Si", "8g", 0.1187, 0.7962, 0.25], ["O", "4c", 0, 0.881, 0.25], ["O", "8g", 0.1929, 0.9663, 0.25], ["O", "16h", 0.1317, 0.3104, 0.5445]], "relaxed_in": "r²SCAN", "starting_structure": "a calculated one from the Materials Project"}, "ground_state": {"method": "r²SCAN", "program": "our DFT code", "energy_above_hull_meV_per_atom": 0, "magnetic_order": "none"}, "notes_on_the_results": {"notes": ["VASP then ran HSE06 on seven of the defect's structures and on the perfect cell, with the atoms held. Those are the states that were stable in r²SCAN or might become so, and the hybrid hasn't tested any other charge. The valence-band top is the perfect cell's highest level, moved by r²SCAN's step from its k-point to the true top, and the gap of 5.3 eV is HSE06's by our DFT code.", "As the Fermi level rises through the gap, the defect's charge goes from +2 to +1, then 0, then −2, then −4. (+2/+1) lies 1.12 eV above the valence-band top and 4.15 eV below the conduction-band bottom. (+1/0) lies 1.70 eV above the valence-band top and 3.57 eV below the conduction-band bottom. (0/−2) lies 2.87 eV above the valence-band top and 2.40 eV below the conduction-band bottom. It takes more than one electron at once (negative U), and there the charge −1 lies 0.12 eV higher. (−2/−4) lies 3.86 eV above the valence-band top and 1.41 eV below the conduction-band bottom. It takes more than one electron at once (negative U), and there the charge −3 lies 0.56 eV higher.", "Counting from the valence-band top, the study from r²SCAN's energies, in the same gap, has (+2/+1) at 0.87 eV; (+1/0) at 1.84 eV; (0/−1) at 2.63 eV; (−1/−2) at 2.86 eV; (−2/−4) at 3.77 eV.", "At a charge of −4, one Ba atom nearby moves 1.4 Å, and then has 7 O at 2.59 to 3.12 Å. At a charge of −2, one O atom nearby moves 1.1 Å, and then has 1 O at 1.47 Å, while 2 other O atoms move 0.6 to 0.9 Å. At a charge of 0, one O atom nearby moves 1.6 Å, into the empty site, and then has 2 O at 1.42 to 1.49 Å. At a charge of +1, with one unpaired electron and 75% of the atoms' spin on two O, one O atom nearby moves 1.6 Å, into the empty site, and then has 2 O at 1.35 to 1.41 Å. At a charge of +2, one O atom nearby moves 1.4 Å, into the empty site, and then has 2 O at 1.37 to 1.46 Å, while one other O atom moves 1.2 Å towards the site, and 4 atoms have between them formed 3 O–O bonds of 1.37 to 1.52 Å.", "At a charge of −1, HSE06 leaves a force of 2.1 eV/Å, net of any in the perfect cell, on an atom of a localised state that misses being stable by 0.12 eV, so that state might gain up to some tenths of an eV by relaxing.", "At a charge of 0 at least one starting structure didn't settle, or rearranged the whole cell, and is left out. At a charge of −2 or above, the vacancy's holes can bond the anions around it in many ways. So further starting structures brought those anions together, or moved one towards the empty site. The most promising new structures, if any, were also relaxed in r²SCAN, and count where it finds them clearly lower. A still lower one isn't ruled out.", "HSE06 often makes so wide a gap too narrow, by a few tenths of an eV or, in the widest, by over 2 eV, so levels may lie further from one edge or both than is given, and one just inside the true gap may be missed.", "The remaining notes are on the crystal's structure and ground state.", "The crystal's relaxation began in space group Cmc2_1 with 24 atoms in the primitive cell, and ended within 0.03 Å of the higher symmetry of space group Cmcm."]}, "run_times": {"this_property": ["Our DFT code, r²SCAN single point (24 atoms, 36 k-points): 12 s on 4 vCPUs (AMD EPYC).", "Our DFT code, HSE06 single point with band energies (24 atoms, 3×3×3 k-mesh, bands at 1 k-point): 62 s on 16 vCPUs (AMD EPYC).", "Our DFT code, r²SCAN single point with band energies (24 atoms, 64 k-points, bands at 4 k-points): 19 s on 4 vCPUs (AMD EPYC).", "Our DFT code, r²SCAN DFPT Γ-point phonons, permittivity and Born charges with their ground state (24 atoms, 36 k-points, further k-points of its own for the field's response): 44 s on 16 vCPUs (AMD EPYC).", "pydefect, finite-size charge corrections, 49 runs: 2 to 4 s each on 4 vCPUs, summing to 2.1 min.", "Its runs, timed or not, include those on the perfect crystal, and the semilocal search for the defect's structures."]}}